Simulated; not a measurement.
{"formula": "Ni2RhPt3", "space_group": "P4/mmm", "property": "orbital make-up of the electronic states", "method": {"name": "r²SCAN, with Löwdin's projections of the states", "program": "our DFT code", "known_error": "In our tests on 61 crystals, our DFT code and VASP agreed within 0.05 eV on a centre and 1 point on a share nine times in ten, but another choice of orbitals often changes a share by 10 to 60% of itself, and typically moves a centre by 0.1 eV, or by 0.3 for an early metal's d and 0.7 for a metal's p."}, "notes": ["Our DFT code projects the states on free atoms' orbitals, made orthogonal by Löwdin's method, and our own script averages over energy, so counts and shares are approximate.", "A shell's centre is the mean energy of the middle 80% of its filled states, over all its element's atoms, and its marks are the means around their 10% and 90% points. Its count includes its share of the bonds, so a formally empty shell has one too.", "Energies are from the Fermi level, and states are counted down to −12 eV. A shell may have gaps between its marks, so its centre is a mean and needn't be a level. Weight in a distant band can pull a mark far out, and the centre too.", "Densities of states are of both spins, and are converged to about 5%, except beside narrow peaks and in dips. Those at the Fermi level are averaged over about 0.1 eV, so beside a steep edge they take in its tail.", "The rest of the states lies in shells that aren't named, such as most elements' outer s, or in no orbital, as between the atoms. Most metals' empty p shells aren't projected on, so their neighbours' counts and shares take in part of that weight.", "These states are calculated without spin–orbit coupling, which would split Pt 5d.", "The remaining notes are on the crystal's structure and ground state.", "The magnetic orders were compared without spin–orbit coupling, which is strong on Rh, and can change which is lowest.", "r²SCAN can give a metal moments that are too large, or that the real one lacks, and can choose the wrong order."], "values": {"filled_shells": {"Ni 3d": {"electrons_per_atom": 8.7, "centre_eV": -2.08, "lower_mark_eV": -4.4, "upper_mark_eV": -0.5}, "Rh 4d": {"electrons_per_atom": 8.2, "centre_eV": -2.72, "lower_mark_eV": -5.6, "upper_mark_eV": -0.4}, "Pt 5d": {"electrons_per_atom": 9.0, "centre_eV": -3.69, "lower_mark_eV": -6.0, "upper_mark_eV": -1.0}}, "states_at_the_fermi_level_per_eV_per_atom": 0.99, "mean_states_per_eV_per_atom_in_ranges_from_the_fermi_level": {"−1.5 to 0 eV": 1.55, "−0.3 to 0 eV": 1.31, "0 to 0.3 eV": 0.9, "0 to 1.5 eV": 0.68}, "shares_at_the_fermi_level_percent": {"Ni 3d": 41, "Pt 5d": 29, "Rh 4d": 22, "the rest": 8}, "states_at_the_fermi_level_per_eV_per_atom_of_its_element": {"Ni 3d": 1.21, "Rh 4d": 1.31, "Pt 5d": 0.57}}, "structure": {"cell": {"a": 2.714, "c": 11.114}, "sites": [["Ni", "2g", 0, 0, 0.3393], ["Rh", "1a", 0, 0, 0], ["Pt", "1d", 0.5, 0.5, 0.5], ["Pt", "2h", 0.5, 0.5, 0.1789]], "relaxed_in": "r²SCAN", "starting_structure": "a calculated one from the Alexandria database"}, "ground_state": {"method": "r²SCAN", "program": "our DFT code", "energy_above_hull_meV_per_atom": 11, "magnetic_order": "ferromagnetic"}, "notes_on_the_results": {"notes": ["Within 1.5 eV of the Fermi level the density of states, per eV and atom and averaged over about 0.1 eV, is highest (1.83) at −1.35 eV. Within 1.5 eV of the Fermi level it is lowest (0.26) at the upper end of that range."]}, "run_times": {"this_property": ["Our DFT code, r²SCAN single point with density of states (6 atoms, 676 k-points, 3,456-point k-mesh for the density of states, spin-polarised): 28 s on 16 vCPUs (AMD EPYC)."]}}